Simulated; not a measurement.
{"formula": "ZnInGaSe3S", "space_group": "P1", "property": "Bader charges", "method": {"name": "r²SCAN+rVV10, with Bader's analysis of the density", "program": "our DFT code", "known_error": "In our tests on over 100 crystals, our DFT code's and VASP's mean charges of an element differed by 0.01 e in the median, and by about 0.3 e at most, in perchlorates, where our DFT code's match a calculation with all the electrons."}, "notes": ["A Bader charge is not an oxidation state: in a salt it's usually smaller, and in an alloy it also counts how the atoms share the space.", "Our own script averages the atoms' charges, and gives any maximum of the density on a bond between two like atoms of a non-metal or metalloid to those atoms.", "The remaining notes are on the crystal's structure and ground state.", "The gap in r²SCAN+rVV10 is typically 20 to 30% too narrow, by our tests."], "values": {"mean_charges_e": {"Zn": 0.84, "In": 1.19, "Ga": 1.13, "Se": -0.75, "S": -0.91}, "mean_basin_volumes_Å3": {"Zn": 14.4, "In": 20.1, "Ga": 14.0, "Se": 31.8, "S": 28.9}}, "structure": {"cell": {"a": 5.647, "b": 5.648, "c": 6.715, "alpha": 65.14, "beta": 65.15, "gamma": 89.31}, "sites": [["Zn", "1a", 0, 0, 0], ["In", "1a", 0.5076, 0.4884, 0.004], ["Ga", "1a", 0.7571, 0.2443, 0.5103], ["Se", "1a", 0.1151, 0.0817, 0.2824], ["Se", "1a", 0.3762, 0.8862, 0.725], ["Se", "1a", 0.6166, 0.6255, 0.2828], ["S", "1a", 0.8935, 0.3619, 0.739]], "relaxed_in": "r²SCAN+rVV10", "starting_structure": "a calculated one from the Open Quantum Materials Database"}, "ground_state": {"method": "r²SCAN+rVV10", "program": "our DFT code", "energy_above_hull_meV_per_atom": 12, "magnetic_order": "none"}, "run_times": {"this_property": ["Our DFT code, r²SCAN+rVV10 single point with Bader charges (7 atoms, 294 k-points): 18 s on 16 vCPUs (AMD EPYC)."]}}